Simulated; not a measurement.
{"formula": "PdS", "space_group": "P4_2/m", "property": "band gap", "method": {"name": "HSE06, without phonons or spin–orbit coupling, but for the values that name the coupling", "program": "dft", "known_error": "In our tests on nine compounds of Pd, Pt or Ir without moments, none an oxide, fluoride or chloride, HSE06 missed the measured gap by 0.3 eV on average, either way."}, "notes": ["The change that spin–orbit coupling makes to the gap is from HSE06 made self-consistent with it."], "values": {"band_gap_eV": 0.85, "gap_type": "indirect", "valence_top_at": "X", "conduction_bottom_at": "Γ", "least_direct_gap_eV": 1.06, "least_direct_gap_at": "Γ", "band_gap_with_spin_orbit_eV": 0.86, "least_direct_gap_with_spin_orbit_eV": 1.07}, "measured": ["The measured optical gap is 1.6 eV, at an unstated temperature, taken here to be of the form with space group P4_2/m (quoted by Chen et al., arXiv:1802.02761, 2018).", "A measured optical gap includes the effect of vibrations, which usually narrow it, by as much as 1 eV in the widest gaps. The exciton's binding lowers it too, and only some calculations include that. It can lie above a calculated one where the gap is indirect or forbidden, or where it is read from a Tauc plot, which depends on the kind of transition that is assumed.", "Measured: band gap 1.6 eV.", "Measured: band gap 1.6 eV (approximate, n-type)."], "structure": {"cell": {"a": 6.474, "c": 6.636}, "sites": [["Pd", "2c", 0, 0.5, 0], ["Pd", "2e", 0, 0, 0.25], ["Pd", "4j", 0.468, 0.2574, 0], ["S", "8k", 0.193, 0.308, 0.2287]], "relaxed_in": "r²SCAN", "starting_structure": "a measured one from the Crystallography Open Database"}, "ground_state": {"method": "r²SCAN", "program": "dft", "energy_above_hull_meV_per_atom": 0, "band_gap_eV": 0.17, "magnetic_order": "none"}, "run_times": {"this_property": ["HSE06 single point with band energies, 2 runs (16 atoms, bands at 4 k-points): 62 s (3×3×3 k-mesh) and 1.7 min (54 k-points) on 16 vCPUs.", "HSE06 single point, 2 runs (16 atoms): 33 s (3×3×3 k-mesh) and 50 s (54 k-points) on 16 vCPUs (AMD EPYC).", "r²SCAN+SOC single point with band energies (16 atoms, 48 k-points, with a search for the band edges): 6.8 min on 16 vCPUs (AMD EPYC).", "HSE06+SOC single point with band energies (16 atoms, 3×3×3 k-mesh, bands at 2 k-points): 3.9 min on 32 vCPUs (Intel Xeon).", "Together these used 5.0 vCPU-hours."]}}